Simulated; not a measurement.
{"formula": "InVO4", "space_group": "Cmcm", "property": "relaxed structure and ground state", "method": {"name": "optB86b-vdW", "program": "VASP 6.6.1", "in_general": "The crystal is relaxed with density functional theory in VASP, a plane-wave PAW code, using optB86b-vdW, a nonlocal van der Waals functional, with spin. DFT starts from a learned potential's guess (PET-MAD or PET-OMat) where that lies near the starting structure, and from the starting structure too where the guess goes far. A few collinear magnetic orders are tried wherever a moment survives, and the relaxation keeps the starting symmetry unless such an order lowers it. All this is at 0 K, for perfectly ordered crystals, without zero-point energy, spin–orbit coupling or a Hubbard U. VASP gives the energies, forces and stresses, and our own optimiser moves the atoms and the cell, with the stress corrected for the finite cutoff."}, "structure": {"cell": {"a": 5.782, "b": 8.511, "c": 6.65}, "sites": [["In", "4a", 0, 0, 0], ["V", "4c", 0, 0.3622, 0.25], ["O", "8f", 0, 0.2506, 0.0437], ["O", "8g", 0.2435, 0.9783, 0.25]], "relaxed_in": "optB86b-vdW", "starting_structure": "a measured one from the Crystallography Open Database", "before_relaxation": {"space_group": "Cmcm", "cell": {"a": 5.765, "b": 8.542, "c": 6.592}, "sites": [["In", "4a", 0, 0, 0], ["V", "4c", 0, 0.3626, 0.25], ["O", "8f", 0, 0.2503, 0.0434], ["O", "8g", 0.2407, 0.9787, 0.25]]}}, "values": {"volume_Å3_per_atom": 13.64, "density_g_per_cm3": 4.66, "formation_energy_eV_per_atom": -2.182, "band_gap_eV": 3.04, "least_direct_gap_eV": 3.04, "magnetic_order": "none"}, "measured": ["Measured at an unlisted temperature: a = 5.765 Å, b = 8.542 Å and c = 6.592 Å (Touboul and Tolédano, Acta Crystallographica B 36, 240, 1980; COD 2106117). The relaxed volume is 0.8% larger. In the measured cell, the relaxed fractional coordinates put every atom within 0.02 Å of its measured place."], "notes_on_the_results": {"notes": ["Relaxed InVO₄: space group Cmcm, 12 atoms in the primitive cell, 13.64 Å³ per atom, 4.66 g/cm³", "Neighbours: In has 6 O (2 at 2.15 and 4 at 2.19 Å) [InO₆ octahedron, angles 80 to 100°]. V has 4 O (2 at 1.67 and 2 at 1.78 Å) [VO₄ tetrahedron]. O1 has 1 V at 1.67 Å and 1 In at 2.15 Å (V–O–In 132°). O2 has 1 V at 1.78 Å and 2 In at 2.19 Å. The shortest In–In distance is 3.33 Å and In–V 3.50 Å.", "Formation energy: −2.182 eV per atom, from tetragonal In (space group I4/mmm), bcc V (space group Im-3m) and O₂ molecules.", "Magnetism: no moments survive from a start with parallel spins.", "Band gap (optB86b-vdW): 3.04 eV, direct, at the zone-boundary point k = (0, 1, 0). Here k is in the reciprocal axes of the conventional cell."]}, "run_times": {"this_calculation": ["VASP, optB86b-vdW single point, 2 runs (12 atoms): 81 s (32 k-points, spin-polarised, light settings) and 1.7 min (144 k-points) on 16 vCPUs (Intel Xeon).", "The learned potential PET-OMat, finite-difference Hessian to precondition DFT's relaxation (12 atoms): 9 s on 4 vCPUs (Intel Xeon).", "VASP, optB86b-vdW relaxation (12 atoms, 32 k-points, 4 steps): 3.4 min on 16 vCPUs (Intel Xeon).", "VASP, optB86b-vdW single point with band energies (12 atoms, 60 k-points, bands at 89 k-points): 3.8 min on 16 vCPUs (Intel Xeon).", "Together these used 2.7 vCPU-hours."]}}